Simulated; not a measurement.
{"formula": "Y3Cu4Si2", "space_group": "C2/m", "property": "orbital make-up of the electronic states", "method": {"name": "r²SCAN, with Löwdin's projections of the states", "program": "our DFT code", "known_error": "In our tests on 61 crystals, our DFT code and VASP agreed within 0.05 eV on a centre and 1 point on a share nine times in ten, but another choice of orbitals often changes a share by 10 to 60% of itself, and typically moves a centre by 0.1 eV, or by 0.3 for an early metal's d and 0.7 for a metal's p."}, "notes": ["Our DFT code projects the states on free atoms' orbitals, made orthogonal by Löwdin's method, and our own script averages over energy, so counts and shares are approximate.", "A shell's centre is the mean energy of the middle 80% of its filled states, over all its element's atoms, and its marks are the means around their 10% and 90% points. Its count includes its share of the bonds, so a formally empty shell has one too.", "Energies are from the Fermi level, and states are counted down to −12 eV, or −17 for Y 4d and Si 3p. A shell may have gaps between its marks, so its centre is a mean and needn't be a level. Weight in a distant band can pull a mark far out, and the centre too.", "Densities of states are of both spins, and are converged to about 5%, except beside narrow peaks and in dips. Those at the Fermi level are averaged over about 0.1 eV, so beside a steep edge they take in its tail.", "The rest of the states lies in shells that aren't named, such as most elements' outer s, or in no orbital, as between the atoms. Most metals' empty p shells aren't projected on, so their neighbours' counts and shares take in part of that weight.", "The d shell of Y is wide enough to take in part of the neighbours' states, so its weight in the filled states and at the Fermi level can be too high."], "values": {"filled_shells": {"Y 4d": {"electrons_per_atom": 2.1, "centre_eV": -2.5, "lower_mark_eV": -6.2, "upper_mark_eV": -0.4}, "Cu 3d": {"electrons_per_atom": 9.7, "centre_eV": -3.33, "lower_mark_eV": -4.0, "upper_mark_eV": -2.4}, "Si 3p": {"electrons_per_atom": 3.5, "centre_eV": -2.61, "lower_mark_eV": -5.0, "upper_mark_eV": -0.6}}, "states_at_the_fermi_level_per_eV_per_atom": 0.38, "mean_states_per_eV_per_atom_in_ranges_from_the_fermi_level": {"−1.5 to 0 eV": 0.55, "−0.3 to 0 eV": 0.33, "0 to 0.3 eV": 0.43, "0 to 1.5 eV": 0.54}, "shares_at_the_fermi_level_percent": {"Y 4d": 54, "Si 3p": 12, "Cu 3d": 8, "the rest": 26}, "states_at_the_fermi_level_per_eV_per_atom_of_its_element": {"Y 4d": 0.62, "Cu 3d": 0.066, "Si 3p": 0.2}}, "structure": {"cell": {"a": 10.369, "b": 4.126, "c": 8.164, "beta": 107.98}, "sites": [["Y", "2a", 0, 0, 0], ["Y", "4i", 0.3352, 0, 0.3345], ["Cu", "4i", 0.057, 0, 0.3862], ["Cu", "4i", 0.2814, 0, 0.9403], ["Si", "4i", 0.3904, 0, 0.7218]], "relaxed_in": "r²SCAN", "starting_structure": "a calculated one from the Alexandria database"}, "ground_state": {"method": "r²SCAN", "program": "our DFT code", "energy_above_hull_meV_per_atom": 26, "magnetic_order": "none"}, "notes_on_the_results": {"notes": ["Within 1.5 eV of the Fermi level the density of states, per eV and atom and averaged over about 0.1 eV, is highest (0.76) at +0.55 eV. It stays above half of that from +0.03 to +1.48 eV. Within 1.5 eV of the Fermi level it is lowest (0.32) at −0.10 eV."]}, "run_times": {"this_property": ["Our DFT code, r²SCAN single point with density of states (9 atoms, 405 k-points, 2,601-point k-mesh for the density of states): 42 s on 16 vCPUs (AMD EPYC)."]}}